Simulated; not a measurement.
{"formula": "Rh8Pd", "space_group": "I4/mmm", "property": "electric field gradients and quadrupole couplings", "method": {"name": "r²SCAN", "program": "our DFT code", "known_error": "In our tests on 74 crystals, 83 quadrupole couplings of various elements lay typically 10% from the measured ones, and within 25% four times in five, though small ones can be far off."}, "notes": ["The gradients are for atoms at rest. Vzz is the tensor's principal value of largest size. A coupling is the size of eQVzz/h, for the isotope's tabulated quadrupole moment Q (Stone, IAEA, INDC(NDS)-0833, 2021). A site's number counts its element's sites in the structure's order.", "The gradient at Pd is what is left of large parts that cancel. In our repeats of gradients over 0.3 × 10²¹ V/m² that passed our other checks, our DFT code's and VASP's sizes differed by over a quarter at 3 of 36 sites of Pd and 12 of 55 of Pt."], "caution": "Some of these results are doubtful; see the notes after them.", "structure": {"cell": {"a": 8.09, "c": 3.809}, "sites": [["Rh", "8h", 0.3304, 0.3304, 0], ["Rh", "8i", 0.3361, 0, 0], ["Pd", "2a", 0, 0, 0]], "relaxed_in": "r²SCAN", "starting_structure": "a calculated one from the Alexandria database"}, "values": {"sites": {"Rh1": {"Vzz_1e21_V_per_m2": 0.62, "asymmetry": 0.45}, "Rh2": {"Vzz_1e21_V_per_m2": -0.27, "asymmetry": 0.51}, "Pd": {"Vzz_1e21_V_per_m2": -0.28, "asymmetry": 0.0, "Vzz_axis": "along c", "isotope": "105Pd", "quadrupole_coupling_size_MHz": 4.48, "highest_NQR_line_MHz": 1.34}}}, "ground_state": {"method": "r²SCAN", "program": "our DFT code", "energy_above_hull_meV_per_atom": 35, "magnetic_order": "none"}, "notes_on_the_results": {"notes": ["At Pd, a coarser mesh of k-points changes the gradient by 15%.", "By Löwdin's projections, Pd's d orbitals hold 9.15 electrons, and dxy + dx²−y² − (dxz + dyz)/2 − dz² is −0.01, with z along the axis of Vzz. These counts move charge from anions to cations, so they compare only between sites with like neighbours, and to about 0.03 electron. A positive imbalance makes Vzz more positive, but uneven p orbitals, which aren't counted, often outweigh it.", "At Rh1 and Rh2, a coarser mesh of k-points may change the gradient by up to a quarter, or by 0.04 × 10²¹ V/m² where it is small."]}, "run_times": {"this_property": ["Our DFT code, r²SCAN single point with electric field gradients (9 atoms, 3,000 k-points): 15 s on 16 vCPUs (AMD EPYC).", "Our DFT code, r²SCAN single point with electric field gradients (9 atoms, 1,536 k-points): 62 s on 4 vCPUs (Intel Xeon).", "Our DFT code, r²SCAN single point (9 atoms, 648 k-points): 37 s on 4 vCPUs (Intel Xeon).", "Together these used 11 vCPU-minutes."]}}